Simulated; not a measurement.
{"formula": "Y2Rh3Cu", "space_group": "R-3m", "property": "electric field gradients and quadrupole couplings", "method": {"name": "r²SCAN", "program": "dft", "known_error": "In our tests on 74 crystals, 83 quadrupole couplings of various elements lay typically 10% from the measured ones, and within 25% four times in five, though small ones can be far off."}, "notes": ["The gradients are for atoms at rest. Vzz is the tensor's principal value of largest size. A coupling is the size of eQVzz/h, for the isotope's tabulated quadrupole moment Q (Stone, IAEA, INDC(NDS)-0833, 2021)."], "caution": "Some of these results are doubtful; see the notes after them.", "values": {"sites": {"Y": {"Vzz_1e21_V_per_m2": 0.02}, "Rh": {"Vzz_1e21_V_per_m2": -7.75, "asymmetry": 0.64}, "Cu": {"Vzz_1e21_V_per_m2": -3.94, "asymmetry": 0.0, "Vzz_axis": "along c", "isotope": "63Cu", "quadrupole_coupling_size_MHz": 21.0, "highest_NQR_line_MHz": 10.5}}}, "structure": {"cell": {"a": 5.406, "c": 12.239}, "sites": [["Y", "6c", 0, 0, 0.372], ["Rh", "9d", 0.5, 0, 0.5], ["Cu", "3a", 0, 0, 0]], "relaxed_in": "r²SCAN", "starting_structure": "a calculated one from the Alexandria database"}, "ground_state": {"method": "r²SCAN", "program": "dft", "energy_above_hull_meV_per_atom": 24, "magnetic_order": "none"}, "notes_on_the_results": {"notes": ["By Löwdin's projections, Cu's d orbitals hold 9.65 electrons, and dxy + dx²−y² − (dxz + dyz)/2 − dz² is +0.03, with z along the axis of Vzz. These counts move charge from anions to cations, so they compare only between sites with like neighbours, and to about 0.03 electron. A positive imbalance makes Vzz more positive, but uneven p orbitals, which aren't counted, often outweigh it.", "At Y and Rh, a coarser mesh of k-points may change the gradient by up to a quarter, or by 0.04 × 10²¹ V/m² where it is small.", "At Y the asymmetry comes out as 0.00. Only Vzz is given as a value, and it shows only that the gradient is near zero, since in a metal so small a one may be mostly the k-mesh's noise."]}, "run_times": {"this_property": ["r²SCAN single point with electric field gradients (6 atoms, 16×16×16 k-mesh): 14 s on 16 vCPUs (AMD EPYC).", "r²SCAN single point with electric field gradients (6 atoms, 13×13×13 k-mesh): 25 s on 4 vCPUs (AMD EPYC).", "r²SCAN single point (6 atoms, 1,024 k-points): 17 s on 4 vCPUs (AMD EPYC).", "Together these used 6.5 vCPU-minutes."]}}